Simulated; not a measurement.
{"formula": "Cs2RbAlAs2", "space_group": "Ibam", "property": "band gap under pressure", "method": {"name": "r²SCAN+rVV10, from cells of slightly less and more volume with the shape and atoms relaxed, at 0 K", "program": "dft", "known_error": "In our tests of r²SCAN on nine mostly stiff crystals without moments, the gap's dE/d ln V was on average 1.0 eV from the measured one and its dE/dP 7 meV per GPa, though a soft crystal's error per GPa can be many times that."}, "caution": "The crystal's structure or ground state is in some doubt; see the notes after the results.", "values": {"gap_slope_with_pressure_meV_per_GPa": 196, "gap_slope_with_log_volume_eV": -3.39, "least_direct_gap_slope_with_log_volume_eV": -3.39, "hydrostatic_bulk_modulus_GPa": 17.3}, "structure": {"cell": {"a": 7.968, "b": 15.682, "c": 6.771}, "sites": [["Cs", "8j", 0.2325, 0.3231, 0], ["Rb", "4a", 0, 0, 0.25], ["Al", "4b", 0.5, 0, 0.25], ["As", "8j", 0.1706, 0.585, 0]], "relaxed_in": "r²SCAN+rVV10", "starting_structure": "a calculated one from the Alexandria database"}, "ground_state": {"method": "r²SCAN+rVV10", "program": "dft", "energy_above_hull_meV_per_atom": 1, "band_gap_eV": 0.89, "magnetic_order": "none"}, "notes_on_the_results": {"notes": ["With 2% less and more volume (steps of 0.02 in ln V), and the shape and atoms relaxed, the pressure changes by +0.37 and −0.33 GPa, which is a bulk modulus of 17.3 GPa. Each 1% of volume changes a by 0.45%, b by 0.34% and c by 0.21%.", "The r²SCAN+rVV10 gap changes by +70 meV when squeezed and by −66 meV when stretched, so dE/d ln V is −3.39 eV and dE/dP is 195.6 meV per GPa.", "The gap stays direct, so the least direct gap has nearly the same slope.", "The remaining notes are on the crystal's structure and ground state.", "At its size, the gap in r²SCAN+rVV10 is typically 20 to 40% too narrow, by our tests, and can be under half the real one."]}, "run_times": {"this_property": ["r²SCAN+rVV10 relaxation in a fixed cell, 6 runs (12 atoms, 96 k-points): from 5 s (1 step) to 18 s (5 steps) on 16 vCPUs, summing to 68 s.", "r²SCAN+rVV10 single point with band energies, 3 runs (12 atoms, 48 k-points, bands at 25 k-points): 5 to 17 s each on 16 vCPUs, summing to 27 s.", "Together these used 25 vCPU-minutes."]}}